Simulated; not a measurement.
{"formula": "FeAsS", "space_group": "P2_1/c", "property": "Mössbauer parameters", "of": {"nucleus": "57Fe"}, "method": {"name": "r²SCAN", "program": "dft", "known_error": "In our tests its isomer shifts missed 37 measured ones by 0.07 mm/s on average, and its splittings were typically a quarter off, but far more in FeSi, FeP and FeSe and where d orbitals are nearly degenerate."}, "notes": ["The parameters are for atoms at rest. The splitting has the sign of eQVzz, for the excited nucleus's tabulated quadrupole moment Q of +160 mb (Stone, IAEA, INDC(NDS)-0833, 2021).", "The isomer shift is against α-iron, at room temperature, from the density at the nucleus by a straight line that is fitted to measured shifts."], "values": {"sites": {"Fe": {"isomer_shift_mm_per_s": 0.2, "quadrupole_splitting_mm_per_s": -0.98, "Vzz_1e21_V_per_m2": -5.84, "asymmetry": 0.26, "Vzz_axis": "along its bonds to As and S"}}}, "structure": {"cell": {"a": 5.697, "b": 5.643, "c": 5.715, "beta": 111.72}, "sites": [["Fe", "4e", 0.2126, 0.0087, 0.2038], ["As", "4e", 0.3527, 0.6304, 0.1288], ["S", "4e", 0.1524, 0.1304, 0.8225]], "relaxed_in": "r²SCAN", "starting_structure": "a measured one from the Crystallography Open Database"}, "ground_state": {"method": "r²SCAN", "program": "dft", "energy_above_hull_meV_per_atom": 5, "magnetic_order": "none"}, "notes_on_the_results": {"notes": ["By Löwdin's projections, Fe's d orbitals hold 7.03 electrons, and dxy + dx²−y² − (dxz + dyz)/2 − dz² is −0.23, with z along the axis of Vzz. These counts move charge from anions to cations, so they compare only between sites with like neighbours, and to about 0.03 electron. A positive imbalance makes Vzz more positive, but uneven p orbitals, which aren't counted, often outweigh it.", "The remaining notes are on the crystal's structure and ground state.", "At its size, the gap in r²SCAN is typically 20 to 40% too narrow, by our tests, and can be under half the real one."]}, "run_times": {"this_property": ["r²SCAN single point with electric field gradients (12 atoms, 252 k-points): 14 s on 4 vCPUs (AMD EPYC).", "r²SCAN single point (12 atoms, 252 k-points): 23 s on 4 vCPUs (AMD EPYC).", "Together these used 2.5 vCPU-minutes."]}}